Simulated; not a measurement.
{"formula": "Ca3AgSn", "space_group": "Cmcm", "property": "plasma frequency and Fermi velocity", "method": {"name": "r²SCAN", "program": "The DFT code and BoltzTraP2 26.3.1", "known_error": "In our tests on 28 metals, its plasma frequencies missed the measured ones by 13% in the median and were mostly too high, most of all in the magnets Fe and FeSn, at 1.7 and 2.6 times the measured."}, "notes": ["BoltzTraP2 interpolated the bands from 848 irreducible k-points. The sums over the Fermi surface are at 300 K, without spin–orbit coupling. The plasma frequency is Drude's, unscreened. All electrons are taken to have one mean free path λ, which isn't calculated. Correlations that make electrons heavier are left out."], "structure": {"cell": {"a": 5.389, "b": 20.609, "c": 5.395}, "sites": [["Ca", "4c", 0, 0.0751, 0.25], ["Ca", "4c", 0, 0.2499, 0.25], ["Ca", "4c", 0, 0.425, 0.25], ["Ag", "4c", 0, 0.6568, 0.25], ["Sn", "4c", 0, 0.8393, 0.25]], "relaxed_in": "r²SCAN", "starting_structure": "a calculated one from the Alexandria database"}, "values": {"plasma_frequency_eV": 2.82, "rms_fermi_velocity_1e5_m_per_s": 4.94, "resistivity_times_mean_free_path_1e-16_ohm_m2": 33.2, "lowest_plasma_frequency_eV": 2.21, "highest_plasma_frequency_eV": 3.63, "resistivity_times_mean_free_path_along_best_axis_1e-16_ohm_m2": 21.5, "resistivity_times_mean_free_path_along_worst_axis_1e-16_ohm_m2": 53.3}, "ground_state": {"method": "r²SCAN", "program": "dft", "energy_above_hull_meV_per_atom": 113, "magnetic_order": "none"}, "notes_on_the_results": {"notes": ["The plasma frequency is 3.63 eV along b, 2.39 along c and 2.21 along a, with a root mean square of 2.82. On their own k-mesh, these sums have 0.37 states per eV and atom at the Fermi level.", "The resistivity times λ is 21.5 × 10⁻¹⁶ Ω m² along b, 39.6 along c and 53.3 along a, with a harmonic mean of 33.2."]}, "run_times": {"this_property": ["r²SCAN single point with band energies, 7 runs (10 atoms, 200 k-points): from 11 s (bands at 132 k-points) to 33 s (bands at 848 k-points) on 16 vCPUs (AMD EPYC), summing to 2.3 min.", "BoltzTraP2, band interpolation and Boltzmann transport, 4 runs (10 atoms, 6 bands): from 3 s (56 irreducible k-points) to 7 s (848 irreducible k-points) on 4 vCPUs (AMD EPYC), summing to 19 s.", "Together these used 38 vCPU-minutes."]}}